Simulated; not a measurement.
{"formula": "Na6InBr8", "space_group": "Fm-3m", "property": "Bader charges", "method": {"name": "r²SCAN+rVV10, with Bader's analysis of the density", "program": "our DFT code", "known_error": "In our tests on over 100 crystals, our DFT code's and VASP's mean charges of an element differed by 0.01 e in the median, and by about 0.3 e at most, in perchlorates, where our DFT code's match a calculation with all the electrons."}, "notes": ["Sites are numbered by element in the order of the structure's list, and are given only where an element's atoms differ by 0.05 e or more.", "A Bader charge is not an oxidation state: in a salt it's usually smaller, and in an alloy it also counts how the atoms share the space.", "Our own script averages the atoms' charges, and gives any maximum of the density on a bond between two like atoms of a non-metal or metalloid to those atoms.", "The remaining notes are on the crystal's structure and ground state.", "r²SCAN+rVV10 can choose the wrong magnetic order, or give one to a crystal that really has none."], "caution": "The crystal's structure or ground state is in some doubt; see the notes after the results.", "values": {"mean_charges_e": {"Na": 0.87, "In": 1.09, "Br": -0.79}, "charges_of_unlike_sites_e": {"Br1": -0.87, "Br2": -0.77}, "mean_basin_volumes_Å3": {"Na": 9.5, "In": 20.6, "Br": 41.3}}, "structure": {"cell": {"a": 11.794}, "sites": [["Na", "24d", 0, 0.25, 0.25], ["In", "4a", 0, 0, 0], ["Br", "8c", 0.25, 0.25, 0.25], ["Br", "24e", 0.2471, 0, 0]], "relaxed_in": "r²SCAN+rVV10", "starting_structure": "a calculated one from the Alexandria database"}, "ground_state": {"method": "r²SCAN+rVV10", "program": "our DFT code", "energy_above_hull_meV_per_atom": 40, "magnetic_order": "antiferromagnetic"}, "notes_on_the_results": {"notes": ["The remaining notes are on the crystal's structure and ground state.", "In r²SCAN+rVV10, a gap as narrow as this crystal's is often half the real one, or less."]}, "run_times": {"this_property": ["Our DFT code, r²SCAN+rVV10 single point with Bader charges (30 atoms, 64 k-points, spin-polarised): 50 s on 16 vCPUs (Intel Xeon)."]}}